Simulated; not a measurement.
{"formula": "CdCr2O4", "space_group": "Fd-3m", "property": "the electronic and static permittivities, Born charges and optical vibrations at Γ", "method": {"name": "a repeat of the dielectric response, starting from the crystal as relaxed in r²SCAN+U (U = 1 eV on Cr)", "program": "VASP 6.6.1", "run_in": "PBEsol+U", "the_first_calculation_was_run_in": "PBEsol+U", "as_run": ["VASP calculated the response to a field by perturbation theory, and the vibrations at Γ from displacements in PBEsol+U, for the crystal as our DFT code relaxed it, in its magnetic order."], "by_quantity": ["birefringence: PBEsol+U, of the electrons alone, at long wavelengths, on the crystal relaxed again in that; in size", "electronic permittivity, static permittivity: PBEsol+U, on the crystal relaxed again in that", "refractive index: PBEsol+U, of the electrons alone, at long wavelengths, on the crystal relaxed again in that"], "the_first_calculation_in_general": "Perturbation theory gives the electronic permittivity and Born charges, without dispersion corrections. Where it can't take the ground state's functional, the crystal is relaxed in another. Harmonic vibrations give the ions' part. Against measurements, r²SCAN's electronic permittivity was typically 5% off (HSE06's 2%), at worst 31% high or 66% low, and the top frequency 3%. Across 120 crystals, r²SCAN's static permittivity was typically 4% off below 20, and 21% above. Our DFT code gives the electrons' response and force constants. A repeat uses VASP. Our own scripts take slopes where VASP gives only forces or Berry phases, impose symmetry and sum rules, find the modes, and apply Gonze and Lee's formulas.", "caveats": ["VASP's response to a field is on a fixed k-mesh, and unlike our DFT code's has no test of its own error."]}, "notes": ["VASP calculated the response to a field by perturbation theory, and the vibrations at Γ from displacements in PBEsol+U, for the crystal as our DFT code relaxed it, in its magnetic order.", "VASP's response to a field is on a fixed k-mesh, and unlike our DFT code's has no test of its own error."], "structure": {"origin_choice": 2, "cell": {"a": 8.624}, "sites": [["Cd", "8a", 0.125, 0.125, 0.125], ["Cr", "16d", 0.5, 0.5, 0.5], ["O", "32e", 0.2685, 0.2685, 0.2685]], "relaxed_in": "r²SCAN+U (U = 1 eV on Cr)", "starting_structure": "a measured one from the Crystallography Open Database"}, "values": {"electronic_permittivity": 5.37, "static_permittivity": 10.4, "refractive_index": 2.317, "birefringence": 0, "lowest_optical_vibration_at_Γ_in_cm⁻¹": 128, "highest_vibration_at_Γ_without_the_longitudinal_shift_in_cm⁻¹": 672, "highest_vibration_at_Γ_with_the_longitudinal_shift_in_cm⁻¹": 672}, "notes_on_the_results": {"notes": ["Electronic permittivity ε∞, with the ions held: 5.37. Well below the gap and above the vibrations, the mean gives a refractive index of 2.317.", "Born charges in e, as means over directions: Cd +2.37, Cr +2.99 (principal values +2.29, +2.29 and +4.38), O −2.09.", "Static permittivity, with the ions free and the cell held: 10.4. Of the 4.99 that the ions add to the mean, 3.13 comes from the vibration at 469 cm⁻¹ (kinetic energy 67% O and 33% Cr), 0.92 from that at 151 cm⁻¹ (53% Cd, 30% Cr and 16% O) and 0.49 from that at 589 cm⁻¹ (84% O and 16% Cr). The polar vibrations' mean frequency, weighted by what each adds and taken over inverse squares, is 290 cm⁻¹.", "Optical vibrations at Γ, without the longitudinal shift, in cm⁻¹: 128 (×3), 151* (×3), 195 (×3), 315 (×2), 369* (×3), 401 (×3), 431 (×3), 442 (×2), 466 (×2), 468, 469* (×3), 482 (×3), 580 (×3), 589* (×3), 651, 672. Those marked * are infrared-active. The lowest one's kinetic energy is 97% Cd, and the highest one's 100% O. With the field that a long polar wave brings, the polar vibrations reach 660 cm⁻¹ at most, so the highest frequency is still the 672 of one that isn't polar."]}, "run_times": {"this_calculation": ["VASP, PBEsol+U DFPT permittivity and Born charges with their ground state (14 atoms, 6×6×6 k-mesh, spin-polarised): 38 min on 16 vCPUs (AMD EPYC).", "VASP, PBEsol+U forces in one displaced cell for Γ phonons, 4 runs (14 atoms, 5×5×5 k-mesh, spin-polarised): 2.5 to 5.0 min each on 16 vCPUs, summing to 16 min.", "Together these used 14 vCPU-hours."]}}